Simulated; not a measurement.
{"formula": "VO2", "space_group": "C2/m", "property": "shifts of the vibrations at Γ with pressure", "method": {"name": "harmonic modes at Γ, from force constants by displacements in r²SCAN+U, in cells with 2% less and more volume, with the shape and atoms relaxed, in the same magnetic order", "program": "The DFT code, with our own scripts for the modes and their slopes", "known_error": "We haven't tested a magnet's slopes against measurement, but in 14 insulators without moments, half of 62 measured slopes, all under 10 cm⁻¹ per GPa, were met within 0.4."}, "notes": ["A Grüneisen parameter is −d ln ν/d ln V, and a slope is that times the frequency over the bulk modulus, both at zero pressure and 0 K.", "A line whose frequency is imaginary or zero is given no shift.", "In our tests, two codes' Grüneisen parameters differed by up to 0.15 for lines above 170 cm⁻¹, and mostly by up to 0.4 for those from 90 to 150, and none under 90 was compared. For a line near 90 cm⁻¹ that pressure softens fast, they were −5.9 and −4.4.", "Polar modes are taken at their transverse frequencies.", "The cell's angles change too, so the axes' changes needn't add up to the volume's.", "A negative frequency is an imaginary one.", "The remaining notes are on the crystal's structure and ground state.", "A real form can lie above another if it is made at high pressure or temperature. DFT can also misrank two forms, as r²SCAN puts rutile above anatase, and hcp Co above bcc.", "r²SCAN+U can choose the wrong magnetic order, or give one to a crystal that really has none.", "A U can give moments to a compound with one d electron that really has none, as it does the metal SrVO₃, and VO₂, whose ions really pair."], "caution": "Some of these results are doubtful; see the notes after them.", "structure": {"cell": {"a": 8.878, "b": 5.993, "c": 4.458, "beta": 90.48}, "sites": [["V", "4g", 0, 0.2396, 0], ["V", "4i", 0.2582, 0, 0.4866], ["O", "4i", 0.0972, 0, 0.7979], ["O", "4i", 0.3956, 0, 0.1997], ["O", "8j", 0.149, 0.2561, 0.2984]], "relaxed_in": "r²SCAN+U (U = 1 eV on V)", "starting_structure": "a calculated one from the Materials Project"}, "values": {"highest_mode_slope_cm-1_per_GPa": null, "highest_mode_gruneisen_parameter": null, "least_gruneisen_parameter_of_modes_from_50_cm-1": null, "modes": [{"frequency_cm-1": -87, "symmetry": "Bu", "allowed_in": "infrared", "gruneisen_parameter": null, "slope_cm-1_per_GPa": null, "kinetic_energy_and_motion": "O 62%, V 38%; stretches V–O"}, {"frequency_cm-1": -38, "symmetry": "Bg", "allowed_in": "Raman", "gruneisen_parameter": null, "slope_cm-1_per_GPa": null, "kinetic_energy_and_motion": "V 90%"}, {"frequency_cm-1": 158, "symmetry": "Au", "allowed_in": "infrared", "gruneisen_parameter": null, "slope_cm-1_per_GPa": null, "kinetic_energy_and_motion": "V 87%"}, {"frequency_cm-1": 161, "symmetry": "Ag", "allowed_in": "Raman", "gruneisen_parameter": null, "slope_cm-1_per_GPa": null, "kinetic_energy_and_motion": "O 96%"}, {"frequency_cm-1": 172, "symmetry": "Ag", "allowed_in": "Raman", "gruneisen_parameter": null, "slope_cm-1_per_GPa": null, "kinetic_energy_and_motion": "V 94%"}, {"frequency_cm-1": 195, "symmetry": "Au", "allowed_in": "infrared", "gruneisen_parameter": null, "slope_cm-1_per_GPa": null, "kinetic_energy_and_motion": "O 61%, V 39%; stretches V–O"}, {"frequency_cm-1": 201, "symmetry": "Bg", "allowed_in": "Raman", "gruneisen_parameter": null, "slope_cm-1_per_GPa": null, "kinetic_energy_and_motion": "V 84%, O 16%"}, {"frequency_cm-1": 203, "symmetry": "Bu", "allowed_in": "infrared", "gruneisen_parameter": null, "slope_cm-1_per_GPa": null, "kinetic_energy_and_motion": "O 64%, V 36%"}, {"frequency_cm-1": 211, "symmetry": "Ag", "allowed_in": "Raman", "gruneisen_parameter": null, "slope_cm-1_per_GPa": null, "kinetic_energy_and_motion": "V 83%, O 17%"}, {"frequency_cm-1": 239, "symmetry": "Ag", "allowed_in": "Raman", "gruneisen_parameter": null, "slope_cm-1_per_GPa": null, "kinetic_energy_and_motion": "O 83%, V 17%"}, {"frequency_cm-1": 242, "symmetry": "Bg", "allowed_in": "Raman", "gruneisen_parameter": null, "slope_cm-1_per_GPa": null, "kinetic_energy_and_motion": "O 78%, V 22%"}, {"frequency_cm-1": 306, "symmetry": "Bu", "allowed_in": "infrared", "gruneisen_parameter": null, "slope_cm-1_per_GPa": null, "kinetic_energy_and_motion": "O 93%"}, {"frequency_cm-1": 312, "symmetry": "Au", "allowed_in": "infrared", "gruneisen_parameter": null, "slope_cm-1_per_GPa": null, "kinetic_energy_and_motion": "O 98%"}, {"frequency_cm-1": 355, "symmetry": "Bu", "allowed_in": "infrared", "gruneisen_parameter": null, "slope_cm-1_per_GPa": null, "kinetic_energy_and_motion": "V 59%, O 41%"}, {"frequency_cm-1": 372, "symmetry": "Bg", "allowed_in": "Raman", "gruneisen_parameter": null, "slope_cm-1_per_GPa": null, "kinetic_energy_and_motion": "O 97%"}, {"frequency_cm-1": 388, "symmetry": "Ag", "allowed_in": "Raman", "gruneisen_parameter": null, "slope_cm-1_per_GPa": null, "kinetic_energy_and_motion": "O 99%"}, {"frequency_cm-1": 415, "symmetry": "Bu", "allowed_in": "infrared", "gruneisen_parameter": null, "slope_cm-1_per_GPa": null, "kinetic_energy_and_motion": "V 78%, O 22%"}, {"frequency_cm-1": 422, "symmetry": "Ag", "allowed_in": "Raman", "gruneisen_parameter": null, "slope_cm-1_per_GPa": null, "kinetic_energy_and_motion": "V 71%, O 29%"}, {"frequency_cm-1": 426, "symmetry": "Bg", "allowed_in": "Raman", "gruneisen_parameter": null, "slope_cm-1_per_GPa": null, "kinetic_energy_and_motion": "O 51%, V 49%; stretches V–O"}, {"frequency_cm-1": 442, "symmetry": "Ag", "allowed_in": "Raman", "gruneisen_parameter": null, "slope_cm-1_per_GPa": null, "kinetic_energy_and_motion": "O 98%"}, {"frequency_cm-1": 457, "symmetry": "Au", "allowed_in": "infrared", "gruneisen_parameter": null, "slope_cm-1_per_GPa": null, "kinetic_energy_and_motion": "O 91%; stretches V–O"}, {"frequency_cm-1": 469, "symmetry": "Bu", "allowed_in": "infrared", "gruneisen_parameter": null, "slope_cm-1_per_GPa": null, "kinetic_energy_and_motion": "O 80%, V 20%"}, {"frequency_cm-1": 475, "symmetry": "Au", "allowed_in": "infrared", "gruneisen_parameter": null, "slope_cm-1_per_GPa": null, "kinetic_energy_and_motion": "O 98%; stretches V–O"}, {"frequency_cm-1": 483, "symmetry": "Bg", "allowed_in": "Raman", "gruneisen_parameter": null, "slope_cm-1_per_GPa": null, "kinetic_energy_and_motion": "O 93%"}, {"frequency_cm-1": 492, "symmetry": "Bg", "allowed_in": "Raman", "gruneisen_parameter": null, "slope_cm-1_per_GPa": null, "kinetic_energy_and_motion": "O 79%, V 21%; stretches V–O"}, {"frequency_cm-1": 500, "symmetry": "Bu", "allowed_in": "infrared", "gruneisen_parameter": null, "slope_cm-1_per_GPa": null, "kinetic_energy_and_motion": "O 94%; stretches V–O"}, {"frequency_cm-1": 531, "symmetry": "Bu", "allowed_in": "infrared", "gruneisen_parameter": null, "slope_cm-1_per_GPa": null, "kinetic_energy_and_motion": "O 74%, V 26%"}, {"frequency_cm-1": 547, "symmetry": "Ag", "allowed_in": "Raman", "gruneisen_parameter": null, "slope_cm-1_per_GPa": null, "kinetic_energy_and_motion": "O 100%; stretches V–O"}, {"frequency_cm-1": 562, "symmetry": "Bg", "allowed_in": "Raman", "gruneisen_parameter": null, "slope_cm-1_per_GPa": null, "kinetic_energy_and_motion": "O 76%, V 24%; stretches V–O"}, {"frequency_cm-1": 614, "symmetry": "Ag", "allowed_in": "Raman", "gruneisen_parameter": null, "slope_cm-1_per_GPa": null, "kinetic_energy_and_motion": "O 73%, V 27%; stretches V–O"}, {"frequency_cm-1": 666, "symmetry": "Au", "allowed_in": "infrared", "gruneisen_parameter": null, "slope_cm-1_per_GPa": null, "kinetic_energy_and_motion": "O 99%; stretches V–O"}, {"frequency_cm-1": 685, "symmetry": "Bu", "allowed_in": "infrared", "gruneisen_parameter": null, "slope_cm-1_per_GPa": null, "kinetic_energy_and_motion": "O 93%; stretches V–O"}, {"frequency_cm-1": 821, "symmetry": "Ag", "allowed_in": "Raman", "gruneisen_parameter": null, "slope_cm-1_per_GPa": null, "kinetic_energy_and_motion": "O 98%; stretches V–O"}], "bulk_modulus_GPa": 209, "percent_change_of_axes_for_1_percent_of_volume": {"a": 0.34, "b": 0.27, "c": 0.39}}, "measured": ["Measured on VO2 (C2/m): bulk modulus 129.1 GPa (nanostructure, X-ray diffraction in a diamond anvil cell)."], "ground_state": {"method": "r²SCAN+U", "program": "dft", "energy_above_hull_meV_per_atom": 9, "magnetic_order": "ferromagnetic", "kind_of_order_is_decided_in_this_method": false}, "notes_on_the_results": {"notes": ["The lines at 239, 531 and 547 cm⁻¹ move too unevenly on the two sides to have a single slope. Squeezing and stretching give Grüneisen parameters of −1.62 and −0.82 at 239 cm⁻¹; −0.75 and −0.41 at 531 cm⁻¹; 0.39 and 0.00 at 547 cm⁻¹. Any other figure for such a line is the mean of the two sides', and counts as no value.", "An imaginary frequency means that in r²SCAN+U the crystal would distort along that vibration. Moving the atoms along the vibration at 87i cm⁻¹ would lower the space group to Cm.", "No shift counts as a value, since the structure is unstable as calculated.", "Its harmonic spectrum, by frozen waves, has a mode of 87i cm⁻¹ at Γ, so the crystal may distort at 0 K, and all of this is for the undistorted structure.", "The remaining notes are on the crystal's structure and ground state.", "The crystal lies 9 meV per atom above another structure of this formula, one from our own calculations in space group P2_1/c.", "The magnetic order is undecided, since the lowest states are too close to rank with confidence.", "The gap depends on the order: in r²SCAN+U and on the same k-points, another state, with opposed spins and no net moment, has a gap that is 0.49 eV wider."]}, "run_times": {"this_property": ["r²SCAN+U relaxation in a fixed cell, 9 runs (12 atoms, 324 k-points, spin-polarised): from 13 s (1 step) to 43 s (6 steps) on 16 vCPUs (AMD EPYC), summing to 4.7 min.", "r²SCAN+U finite-difference Γ-point phonons with their ground state, 3 runs (12 atoms, 324 k-points, spin-polarised): 11 to 15 min each on 16 vCPUs (AMD EPYC), summing to 39 min.", "Together these used 12 vCPU-hours."]}}